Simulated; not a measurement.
{"formula": "TiMnGa", "space_group": "P6_3/mmc", "property": "magnetocrystalline anisotropy and orbital moments", "method": {"name": "r²SCAN with spin–orbit coupling, in the projected form, by second variation, summed by tetrahedra", "program": "dft", "known_error": "On 20 ferromagnetic metals in our tests, given their measured structures and orders, it had the measured easy direction for 16 and the anisotropy constant within a factor of two for 10, but another order can reverse its sign. r²SCAN has no unique form for spins that can tilt. On 60 random magnets with small cells, in the DFT code but with smearing, older PAW data and coarser k-meshes, the spin–orbit part in its multicollinear form, which we trust less, differed from the projected form's by a median of 21%, and had the other sign for 6. In the projected form, second variation came within 10% of self-consistent runs for 56 of the 58 of those that had both."}, "notes": ["The anisotropy is for 0 K, and includes the dipolar energy. We haven't tested the orbital moments against measurements.", "The remaining notes are on the crystal's structure and ground state.", "r²SCAN can give a metal moments that are too large, or that the real one lacks, and can choose the wrong order.", "r²SCAN's large moments on Mn made several metals' volumes over 5% too large in our tests."], "structure": {"cell": {"a": 4.362, "c": 5.471}, "sites": [["Ti", "2a", 0, 0, 0], ["Mn", "2c", "1/3", "2/3", 0.25], ["Ga", "2d", "1/3", "2/3", 0.75]], "relaxed_in": "r²SCAN", "starting_structure": "a calculated one from the Alexandria database"}, "values": {"anisotropy_constant_MJ_per_m3": -0.079, "anisotropy_energy_meV_per_magnetic_atom": -0.022, "easy_plane_at_right_angles_to": "c", "direction_is_clear_of_the_k_point_error": true, "field_that_turns_it_out_of_the_plane_T": 0.37, "spin_magnetisation_T": 0.54, "orbital_moments_μB": {"spins along c": {"Ti": -0.018, "Mn": 0.011}, "spins along a": {"Ti": -0.021, "Mn": 0.009}}}, "ground_state": {"method": "r²SCAN", "program": "dft", "energy_above_hull_meV_per_atom": 0, "magnetic_order": "ferrimagnetic"}, "notes_on_the_results": {"notes": ["Spin–orbit coupling is added to the collinear state by second variation. In r²SCAN the spin moments within atomic spheres are Ti −1.02, Mn 3.37, Ga −0.04 μB. The magnetic atoms are taken to be those of Mn.", "The spins lie in the plane at right angles to c. Along c they cost 0.0223 meV per magnetic atom more, so K = −0.079 MJ/m³, to within about 0.006 from the k-points and how they are summed.", "In meV per magnetic atom, the energy along a less that along c is made of −0.056 from spin–orbit coupling in second variation with smearing, −0.002 from removing the smearing and +0.036 from the dipolar fields between the atoms (without a sample's shape). Half the change in each element's spin–orbit energy is Ti −0.036, Mn +0.000, Ga −0.021. That splits what two elements cause together equally between them, and would add up to the first part if second order were exact.", "Orbital moments are means over a site's atoms, projected on orthogonalised (Löwdin) atomic orbitals, in second variation, and positive where parallel to the atom's spin.", "As a magnet it has no easy axis, and so no magnetic hardness.", "The dipolar part is summed over the spin density of the run without spin–orbit coupling. It leaves out each atom's field on itself, taking an atom to be all the points that lie nearest to it. With touching spheres as the atoms, it would be +0.038 meV per magnetic atom, in place of +0.036.", "In its projected form, r²SCAN sees the spin density only along the direction that is being tested, so a tilt of the spins away from that direction has no exchange field.", "The finest k-mesh has 4,536 points. The directions' energies are summed on it by tetrahedra, which have no smearing but converge more slowly with the k-mesh. The density, the spin and orbital moments and the elements' shares have a Gaussian smearing of 0.1 eV. The PAW data and the cutoff, of 528 eV, are the defaults of the DFT code."]}, "run_times": {"this_property": ["r²SCAN single point (6 atoms, 567 k-points, spin-polarised): 8 s on 4 vCPUs (Intel Xeon).", "NumPy and SciPy, dipolar sum over the spin density: 2 s on 4 vCPUs (Intel Xeon).", "r²SCAN single point with force-theorem magnetic anisotropy, continued from the converged state (6 atoms, 567 k-points, 4,536-point k-mesh for the non-self-consistent bands, spin-polarised): 71 s on 4 vCPUs (Intel Xeon).", "Together these used 5.4 vCPU-minutes."]}}